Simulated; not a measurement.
{"series": "A vacancy of O (4-fold in the interior), in a stack of monoclinic HfO₂(010) between TiN(001) electrodes, by its depth", "what_changes": "its depth", "about": "These values are gathered from the members' own records, and the series may have further members that aren't given here. A pair of members is compared in the methods that have both. The methods disagree on it if two put it in opposite orders, each by more than any stated margin, and it's otherwise too close to tell if one is within that margin. Signs are counted likewise. A percentage is null where the mean size is within the margin. Agreement between methods doesn't show that they're right.", "quantities": [{"quantity": "the formation energy at the electrode's Fermi level, with atoms from their elements, in eV", "methods_and_checks": ["Plane-wave PAW DFT, with waves that fade out about a cutoff of 510 eV and end at 561, a shifted 2×2×1 k-mesh and 0.2 eV of Gaussian smearing, extrapolated to none. The meta-GGA r²SCAN relaxed all the atoms, and so did the screened hybrid HSE06 for a defect that was put over 3.5 Å into the oxide. The other values, with the meta-GGA LAK's and the GGA PBEsol's, are single points on r²SCAN's structures. Each functional's last run had a search for lower electronic states, and a free spin unless a note says otherwise. A hybrid gives the oxide the widest gap of these, and is the least suited to the metal. Against 10 measured barriers for electrons, in stacks with stoichiometric interfaces, HSE06 was 1.34 eV off on average (42% of their size), mostly too low. That failed our check, as it did no better between like cases than predicting no change. Against 8 measured barriers for electrons, in stacks with oxidised interfaces, HSE06 was 0.80 eV off on average (25% of their size), mostly too low. That failed our check, as it did no better between like cases than predicting no change. A defect's shift of the barrier had the measured sign in 9 of 9 cases in HSE06, as a median over sites, though 7 of those medians were under 0.1 eV. No formation energy or size of a shift was checked. The cell is neutral, so any charge on the defect comes from the electrodes, whose Fermi level sets it. Every value is for this cell's 9.4 × 10¹³ defects per cm², with no correction to a lone defect. Inside the oxide that density favours smaller charges, lowers a positive defect's levels and raises a negative one's. No value has vibrations or temperature. The electrode has drawn O outwards, so that the oxide's outer layers are rebuilt and have O vacancies of their own. "], "members": [{"member": "2.0 Å from the electrode's outer plane at interface 1, where O126 had three Hf and one Ti", "note": "The clean oxide has filled states of its own in its gap, 0.6 eV under the Fermi level in r²SCAN.", "HSE06": 5.55, "LAK": 5.52, "r²SCAN": 5.74, "PBEsol": 5.48}, {"member": "4.4 Å from the electrode's outer plane at interface 1, in the monoclinic HfO₂, where O141 had four Hf", "note": "The barrier's shift is this form's, and not the defect's in general. In r²SCAN another form is 0.08 eV higher, and at this cell's density shifts it by +0.42 eV instead of +0.11. The clean oxide has filled states of its own in its gap, 0.6 eV under the Fermi level in r²SCAN.", "HSE06": 5.97, "LAK": 6.18, "r²SCAN": 6.23}, {"member": "6.9 Å from the electrode's outer plane at interface 1, in the monoclinic HfO₂, where O171 had four Hf", "note": "Its charge state is 0 in HSE06, LAK and r²SCAN. The clean oxide has filled states of its own in its gap, 0.6 eV under the Fermi level in r²SCAN.", "HSE06": 6.29, "LAK": 6.48, "r²SCAN": 6.56}, {"member": "9.5 Å from the electrode's outer plane at interface 1, in the monoclinic HfO₂, where O196 had four Hf", "note": "Its charge state is 0 in HSE06, LAK and r²SCAN. The clean oxide has filled states of its own in its gap, 0.6 eV under the Fermi level in r²SCAN.", "HSE06": 6.47, "LAK": 6.69, "r²SCAN": 6.76}, {"member": "9.4 Å from the electrode's outer plane at interface 2, in the monoclinic HfO₂, where O217 had four Hf", "note": "Its charge state is 0 in HSE06, LAK and r²SCAN. The clean oxide has filled states of its own in its gap, 0.6 eV under the Fermi level in r²SCAN.", "HSE06": 6.51, "LAK": 6.73, "r²SCAN": 6.81}, {"member": "6.9 Å from the electrode's outer plane at interface 2, in the monoclinic HfO₂, where O240 had four Hf", "note": "Its charge state is 0 in HSE06, LAK and r²SCAN. The clean oxide has filled states of its own in its gap, 0.6 eV under the Fermi level in r²SCAN.", "HSE06": 6.39, "LAK": 6.62, "r²SCAN": 6.68}, {"member": "4.4 Å from the electrode's outer plane at interface 2, in the monoclinic HfO₂, where O263 had four Hf", "note": "The clean oxide has filled states of its own in its gap, 0.6 eV under the Fermi level in r²SCAN.", "HSE06": 6.01, "LAK": 6.14, "r²SCAN": 6.26}, {"member": "2.2 Å from the electrode's outer plane at interface 2, where O269 had four Hf and one Ti", "note": "The clean oxide has filled states of its own in its gap, 0.6 eV under the Fermi level in r²SCAN.", "HSE06": 5.76, "LAK": 6.05, "r²SCAN": 6.11, "PBEsol": 5.73}], "agreement": {"margin": 0.05, "all methods": {"on_each_member's_sign": {"agree": 8, "disagree": 0}, "on_each_pair's_order": {"agree": 26, "disagree": 0, "too_close_to_tell": 2}}, "LAK against HSE06": {"on_each_member's_sign": {"agree": 8, "disagree": 0}, "on_each_pair's_order": {"agree": 26, "disagree": 0, "too_close_to_tell": 2}, "mean_difference": 0.183, "mean_absolute_difference_as_percent_of_the_mean_size": 3.1, "mean_absolute_difference_in_changes_between_members_as_percent_of_their_mean_size": 24.0}, "r²SCAN against HSE06": {"on_each_member's_sign": {"agree": 8, "disagree": 0}, "on_each_pair's_order": {"agree": 26, "disagree": 0, "too_close_to_tell": 2}, "mean_difference": 0.275, "mean_absolute_difference_as_percent_of_the_mean_size": 4.5, "mean_absolute_difference_in_changes_between_members_as_percent_of_their_mean_size": 12.5}, "PBEsol against HSE06": {"on_each_member's_sign": {"agree": 2, "disagree": 0}, "on_each_pair's_order": {"agree": 1, "disagree": 0}, "mean_difference": -0.05, "mean_absolute_difference_as_percent_of_the_mean_size": 0.9, "mean_absolute_difference_in_changes_between_members_as_percent_of_their_mean_size": 19.0}}}, {"quantity": "the shift of the electron barrier at the nearer interface, in eV", "methods_and_checks": ["Plane-wave PAW DFT, with waves that fade out about a cutoff of 510 eV and end at 561, a shifted 2×2×1 k-mesh and 0.2 eV of Gaussian smearing, extrapolated to none. The meta-GGA r²SCAN relaxed all the atoms, and so did the screened hybrid HSE06 for a defect that was put over 3.5 Å into the oxide. The other values, with the meta-GGA LAK's and the GGA PBEsol's, are single points on r²SCAN's structures. Each functional's last run had a search for lower electronic states, and a free spin unless a note says otherwise. A hybrid gives the oxide the widest gap of these, and is the least suited to the metal. Against 10 measured barriers for electrons, in stacks with stoichiometric interfaces, HSE06 was 1.34 eV off on average (42% of their size), mostly too low. That failed our check, as it did no better between like cases than predicting no change. Against 8 measured barriers for electrons, in stacks with oxidised interfaces, HSE06 was 0.80 eV off on average (25% of their size), mostly too low. That failed our check, as it did no better between like cases than predicting no change. A defect's shift of the barrier had the measured sign in 9 of 9 cases in HSE06, as a median over sites, though 7 of those medians were under 0.1 eV. No formation energy or size of a shift was checked. The cell is neutral, so any charge on the defect comes from the electrodes, whose Fermi level sets it. Every value is for this cell's 9.4 × 10¹³ defects per cm², with no correction to a lone defect. Inside the oxide that density favours smaller charges, lowers a positive defect's levels and raises a negative one's. No value has vibrations or temperature. The electrode has drawn O outwards, so that the oxide's outer layers are rebuilt and have O vacancies of their own. "], "members": [{"member": "2.0 Å from the electrode's outer plane at interface 1, where O126 had three Hf and one Ti", "note": "The clean oxide has filled states of its own in its gap, 0.6 eV under the Fermi level in r²SCAN.", "HSE06": -0.08, "LAK": -0.07, "r²SCAN": -0.08, "PBEsol": -0.08}, {"member": "4.4 Å from the electrode's outer plane at interface 1, in the monoclinic HfO₂, where O141 had four Hf", "note": "The barrier's shift is this form's, and not the defect's in general. In r²SCAN another form is 0.08 eV higher, and at this cell's density shifts it by +0.42 eV instead of +0.11. The clean oxide has filled states of its own in its gap, 0.6 eV under the Fermi level in r²SCAN.", "HSE06": 0.1, "LAK": 0.12, "r²SCAN": 0.11}, {"member": "4.4 Å from the electrode's outer plane at interface 2, in the monoclinic HfO₂, where O263 had four Hf", "note": "The clean oxide has filled states of its own in its gap, 0.6 eV under the Fermi level in r²SCAN.", "HSE06": 0.0, "LAK": 0.03, "r²SCAN": 0.02}, {"member": "2.2 Å from the electrode's outer plane at interface 2, where O269 had four Hf and one Ti", "note": "The clean oxide has filled states of its own in its gap, 0.6 eV under the Fermi level in r²SCAN.", "HSE06": 0.05, "LAK": 0.05, "r²SCAN": 0.05, "PBEsol": 0.05}], "agreement": {"margin": 0.02, "all methods": {"on_each_member's_sign": {"agree": 3, "disagree": 0, "too_close_to_tell": 1}, "on_each_pair's_order": {"agree": 5, "disagree": 0, "too_close_to_tell": 1}}, "LAK against HSE06": {"on_each_member's_sign": {"agree": 3, "disagree": 0, "too_close_to_tell": 1}, "on_each_pair's_order": {"agree": 5, "disagree": 0, "too_close_to_tell": 1}, "mean_difference": 0.015, "mean_absolute_difference_as_percent_of_the_mean_size": 26.1, "mean_absolute_difference_in_changes_between_members_as_percent_of_their_mean_size": 16.9}, "r²SCAN against HSE06": {"on_each_member's_sign": {"agree": 3, "disagree": 0, "too_close_to_tell": 1}, "on_each_pair's_order": {"agree": 6, "disagree": 0}, "mean_difference": 0.0075, "mean_absolute_difference_as_percent_of_the_mean_size": 13.0, "mean_absolute_difference_in_changes_between_members_as_percent_of_their_mean_size": 11.9}, "PBEsol against HSE06": {"on_each_member's_sign": {"agree": 2, "disagree": 0}, "on_each_pair's_order": {"agree": 1, "disagree": 0}, "mean_difference": 0.0, "mean_absolute_difference_as_percent_of_the_mean_size": 0.0, "mean_absolute_difference_in_changes_between_members_as_percent_of_their_mean_size": 0.0}}}]}